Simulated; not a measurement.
{"formula": "LaZn6", "space_group": "Pnma", "property": "orbital make-up of the electronic states", "method": {"name": "r²SCAN, with Löwdin's projections of the states", "program": "our DFT code", "known_error": "In our tests on 61 crystals, our DFT code and VASP agreed within 0.05 eV on a centre and 1 point on a share nine times in ten, but another choice of orbitals often changes a share by 10 to 60% of itself, and typically moves a centre by 0.1 eV, or by 0.3 for an early metal's d and 0.7 for a metal's p."}, "notes": ["Our DFT code projects the states on free atoms' orbitals, made orthogonal by Löwdin's method, and our own script averages over energy, so counts and shares are approximate.", "A shell's centre is the mean energy of the middle 80% of its filled states, over all its element's atoms, and its marks are the means around their 10% and 90% points. Its count includes its share of the bonds, so a formally empty shell has one too.", "In our tests against measurement (in arXiv:1505.05245 and arXiv:2007.11150), r²SCAN put the d states of Zn and Cd 1.6 to 3.2 eV too high.", "Energies are from the Fermi level, and states are counted down to −12 eV, or −17 for La 5d and Zn 3d. A shell may have gaps between its marks, so its centre is a mean and needn't be a level. Weight in a distant band can pull a mark far out, and the centre too.", "Densities of states are of both spins, and are converged to about 5%, except beside narrow peaks and in dips. Those at the Fermi level are averaged over about 0.1 eV, so beside a steep edge they take in its tail.", "The d shell of La is wide enough to take in part of the neighbours' states, so its weight in the filled states and at the Fermi level can be too high.", "The f shell of La is empty in the free atom, so its count is mixed in from other states, and its weight in the filled states and at the Fermi level depends much on the projection."], "caution": "Some of these results are doubtful; see the notes after them.", "values": {"filled_shells": {"La 5d": {"electrons_per_atom": 3.3, "centre_eV": -2.49, "lower_mark_eV": -6.8, "upper_mark_eV": -0.4}, "La 4f": {"electrons_per_atom": 0.2, "centre_eV": -1.66, "lower_mark_eV": -5.7, "upper_mark_eV": -0.2}, "Zn 3d": {"electrons_per_atom": 10.0, "centre_eV": -7.7, "lower_mark_eV": -8.3, "upper_mark_eV": -7.2}}, "states_at_the_fermi_level_per_eV_per_atom": 0.38, "mean_states_per_eV_per_atom_in_ranges_from_the_fermi_level": {"−1.5 to 0 eV": 0.37, "−0.3 to 0 eV": 0.32, "0 to 0.3 eV": 0.36, "0 to 1.5 eV": 0.37}, "shares_at_the_fermi_level_percent": {"La 5d": 41, "La 4f": 5, "Zn 3d": 2, "the rest": 52}, "states_at_the_fermi_level_per_eV_per_atom_of_its_element": {"La 5d": 1.09, "La 4f": 0.12, "Zn 3d": 0.01}}, "structure": {"cell": {"a": 8.834, "b": 5.107, "c": 10.723}, "sites": [["La", "4c", 0.2364, 0.25, 0.058], ["Zn", "4c", 0.0749, 0.25, 0.5221], ["Zn", "4c", 0.1933, 0.25, 0.7475], ["Zn", "4c", 0.3672, 0.25, 0.3567], ["Zn", "4c", 0.4507, 0.25, 0.597], ["Zn", "8d", 0.0699, 0.0098, 0.31]], "relaxed_in": "r²SCAN", "starting_structure": "a calculated one from the Alexandria database"}, "ground_state": {"method": "r²SCAN", "program": "our DFT code", "energy_above_hull_meV_per_atom": 63, "magnetic_order": "none"}, "notes_on_the_results": {"notes": ["Within 1.5 eV of the Fermi level the density of states, per eV and atom and averaged over about 0.1 eV, is highest (0.59) at +1.25 eV. Within 1.5 eV of the Fermi level it is lowest (0.21) at +0.55 eV.", "The rest of the states lies in shells that aren't named, such as most elements' outer s, or in no orbital, as between the atoms. At the Fermi level it is so large that the named shells are a poor description. Most metals' empty p shells aren't projected on, so their neighbours' counts and shares take in part of that weight."]}, "run_times": {"this_property": ["Our DFT code, r²SCAN single point with density of states (28 atoms, 112 k-points, 624-point k-mesh for the density of states): 3.0 min on 16 vCPUs (Intel Xeon)."]}}